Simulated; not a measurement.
{"formula": "CaSnS3", "space_group": "R-3", "property": "relaxed structure and formation energy", "method": {"name": "r²SCAN", "program": "dft", "known_error": "On compounds other than oxides and halides in our tests, it missed measured formation enthalpies by 0.06 eV per atom and volumes by 1.6% on average. Its competing phases and elements may have used one too. Put on one zero, their energies agreed within 0.13 meV per atom in nine of ten, but about one magnetic run in fifty ended in another state."}, "notes": ["A learned potential took the relaxation's first steps, and DFT finished it. No distortion of lower symmetry was looked for, except any that an order of spins or orbitals brings, so the crystal may be unstable against one.", "The values with spin–orbit coupling rest on a further run, with no atom moved. All the others leave it out.", "The hull is built from a list of measured and predicted phases of these elements, in the same method. Most of those were relaxed by a learned potential and then loosely by DFT, which in a few left the potential's cell as it was.", "The formation energy is relative to fcc Ca, grey Sn and orthorhombic S₈.", "The relaxed crystal is itself among the listed phases, one from the Materials Project.", "The gap in r²SCAN is typically 20 to 30% too narrow, by our tests."], "structure": {"cell": {"a": 6.68, "c": 18.642}, "sites": [["Ca", "6c", 0, 0, 0.1431], ["Sn", "6c", 0, 0, 0.3421], ["S", "18f", 0.0166, 0.3812, 0.9214]], "relaxed_in": "r²SCAN", "before_relaxation": {"source": "a calculated one from the Open Quantum Materials Database", "space_group": "R-3", "cell": {"a": 6.729, "c": 18.62}, "sites": [["Ca", "6c", 0, 0, 0.1414], ["Sn", "6c", 0, 0, 0.3432], ["S", "18f", 0.0189, 0.384, 0.9206]]}}, "values": {"formation_energy_eV_per_atom": -1.213, "energy_above_hull_meV_per_atom": 66, "cohesive_energy_eV_per_atom": 4.05, "band_gap_eV": 2.18, "gap_is_direct": false, "least_direct_gap_eV": 2.24, "density_g_per_cm3": 3.53, "volume_Å3_per_atom": 24.01, "magnetic_order": "none", "formation_energy_with_spin_orbit_eV_per_atom": -1.21, "band_gap_with_spin_orbit_eV": 2.18, "least_direct_gap_with_spin_orbit_eV": 2.22, "dimensions_of_bonding": 3, "is_polar": false, "nearest_neighbours_Å": {"Sn–S": 2.55, "Ca–S": 2.77}, "neighbours": {"Ca": "6 S (3 at 2.77 and 3 at 2.90 Å) [CaS₆ octahedron, angles 74 to 102°]", "Sn": "6 S (3 at 2.55 and 3 at 2.59 Å) [SnS₆ octahedron, angles 82 to 97°]", "S": "2 Sn at 2.55 and 2.59 Å and 2 Ca at 2.77 and 2.90 Å"}, "shortest_distances_of_other_pairs_Å": {"Ca–Sn": 3.71, "Sn–Sn": 3.87, "Ca–Ca": 3.96}, "lowest_mixture_of_other_formulas": [{"formula": "SnS2", "space_group": "P-3m1", "share_of_atoms": 0.6, "formation_energy_eV_per_atom": -0.492, "structure_is_from": "the Materials Project"}, {"formula": "CaS", "space_group": "Fm-3m", "share_of_atoms": 0.4, "formation_energy_eV_per_atom": -2.461, "structure_is_from": "the Materials Project"}], "energy_above_that_mixture_meV_per_atom": 66}, "measured": ["Measured on CaSnS3 (orthorhombic, Pnma): band gap 1.72 eV (film)."], "notes_on_the_results": {"notes": ["Through its 6 S, Ca shares a face with 1 Sn, edges with 3 Ca, and corners with 9 Sn. Through its 6 S, Sn shares a face with 1 Ca, edges with 3 Sn, and corners with 9 Ca.", "Another structure of this formula, one from the Materials Project in space group Pnma, lies 4 meV per atom below the crystal, which counts as a tie, and its volume is about 10% smaller.", "No moments survive from a start with parallel spins.", "The band gap is indirect, from a point near k = (0.23, −0.12, 0.87) to the zone-boundary point k = (0, 0, 1.5). At their nearest, the two edges' k-points lie 0.30 Å⁻¹ apart. The least direct gap lies at the zone-boundary point k = (0, 0, 1.5). Here k is in the reciprocal axes of the conventional cell."]}, "run_times": {"relaxation_and_ground_state": ["The learned potential PET-MAD, first guess at the structure, which DFT may not use (10 atoms): 14 s on 4 vCPUs (AMD EPYC).", "r²SCAN single point, 3 runs (10 atoms): from 7 s (3×3×3 k-mesh) to 18 s (50 k-points, spin-polarised) on 4 vCPUs (AMD EPYC), summing to 38 s.", "r²SCAN relaxation (10 atoms, 50 k-points, 4 steps): 10 s on 4 vCPUs (AMD EPYC).", "r²SCAN single point with band energies, 3 runs (10 atoms, 50 k-points): from 10 s (bands at 15 k-points) to 15 s (bands at 50 k-points) on 4 vCPUs (AMD EPYC), summing to 37 s.", "r²SCAN+SOC single point with band energies (10 atoms, 3×3×3 k-mesh, bands at 10 k-points): 7 s on 16 vCPUs (AMD EPYC).", "Together these used 8.5 vCPU-minutes."]}}